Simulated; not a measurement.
{"formula": "LaTiSe3", "space_group": "Pnma", "property": "electric field gradients and quadrupole couplings", "method": {"name": "r²SCAN", "program": "dft", "known_error": "In our tests on 74 crystals, none a known magnet or with a U, 83 quadrupole couplings lay typically 10% from the measured ones, but small ones can be far off, and in four salts with nearly degenerate d orbitals Fe's Mössbauer splittings were mostly 1.6 to 3 times too large."}, "notes": ["The gradients are for atoms at rest. Vzz is the tensor's principal value of largest size. A coupling is the size of eQVzz/h, for the isotope's tabulated quadrupole moment Q (Stone, IAEA, INDC(NDS)-0833, 2021). A site's number counts its element's sites in the structure's order.", "The gradients are those of the magnetic state, whose order, uneven filling of the orbitals or slight distortion can give a site a gradient or an asymmetry that the structure's symmetry forbids. Where it makes a site's atoms differ, the largest is given. An NQR line leaves out the hyperfine field of that order, which would split it.", "The remaining notes are on the crystal's structure and ground state.", "r²SCAN can choose the wrong magnetic order, or give one to a crystal that really has none."], "caution": "The crystal's structure or ground state is in some doubt; see the notes after the results.", "structure": {"cell": {"a": 8.338, "b": 4.108, "c": 13.762}, "sites": [["La", "4c", 0.0841, 0.25, 0.1687], ["Ti", "4c", 0.3406, 0.25, 0.9495], ["Se", "4c", 0.1959, 0.25, 0.7858], ["Se", "4c", 0.3374, 0.25, 0.5097], ["Se", "4c", 0.4812, 0.25, 0.1116]], "relaxed_in": "r²SCAN", "starting_structure": "a calculated one from the Alexandria database"}, "values": {"sites": {"La": {"Vzz_1e21_V_per_m2": -2.73, "asymmetry": 0.65, "Vzz_axis": "towards a neighbouring Se", "isotope": "139La", "quadrupole_coupling_size_MHz": 13.6, "highest_NQR_line_MHz": 2.78}, "Ti": {"Vzz_1e21_V_per_m2": 4.35, "asymmetry": 0.05, "isotope": "49Ti", "quadrupole_coupling_size_MHz": 26.0, "highest_NQR_line_MHz": 5.57}, "Se1": {"Vzz_1e21_V_per_m2": 5.03, "asymmetry": 0.6}, "Se2": {"Vzz_1e21_V_per_m2": -5.74, "asymmetry": 0.55}, "Se3": {"Vzz_1e21_V_per_m2": -0.44, "asymmetry": 0.35}}}, "ground_state": {"method": "r²SCAN", "program": "dft", "energy_above_hull_meV_per_atom": 16, "magnetic_order": "antiferromagnetic"}, "notes_on_the_results": {"notes": ["The remaining notes are on the crystal's structure and ground state.", "Without a U, the gap in r²SCAN of a compound with moments on an open d shell can be several times too narrow."]}, "run_times": {"this_property": ["r²SCAN single point with electric field gradients (20 atoms, 288 k-points, spin-polarised): 7.5 min on 16 vCPUs (Intel Xeon)."]}}